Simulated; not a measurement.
{"formula": "MgV2Ir3", "space_group": "P4/mmm", "property": "Mössbauer parameters", "of": {"nucleus": "193Ir"}, "method": {"name": "r²SCAN", "program": "dft", "known_error": "These runs use the DFT code's usual PAW data, as the ground state did."}, "notes": ["The hyperfine field rests on the calculated magnetic order, leaves out its orbital and dipolar parts, which can be as large, and isn't given as a value. It has hardly been tested at this nucleus, and may be several times off.", "Spin–orbit coupling is left out, which can move the gradients at and beside Ir. In our tests it moved some heavy elements' by next to nothing, and Bi's in Bi₂Se₃ by over half.", "The gradients are those of the magnetic state, whose order, uneven filling of the orbitals or slight distortion can give a site a gradient or an asymmetry that the structure's symmetry forbids.", "The remaining notes are on the crystal's structure and ground state.", "r²SCAN can give a metal moments that are too large, or that the real one lacks, and can choose the wrong order."], "values": {"sites": {"Ir1": {"isomer_shift_mm_per_s": 1.09, "quadrupole_splitting_mm_per_s": 2.3, "Vzz_1e21_V_per_m2": 14.9, "asymmetry": 0, "Vzz_axis": "along c", "contact_hyperfine_field_T": null}, "Ir2": {"isomer_shift_mm_per_s": 1.11, "quadrupole_splitting_mm_per_s": 3.14, "Vzz_1e21_V_per_m2": 20.4, "asymmetry": 0, "Vzz_axis": "along c", "contact_hyperfine_field_T": null}}, "mean_isomer_shift_mm_per_s": 1.1}, "structure": {"cell": {"a": 2.839, "c": 10.571}, "sites": [["Mg", "1a", 0, 0, 0], ["V", "2g", 0, 0, 0.3314], ["Ir", "1d", 0.5, 0.5, 0.5], ["Ir", "2h", 0.5, 0.5, 0.181]], "relaxed_in": "r²SCAN", "starting_structure": "a calculated one from the Alexandria database"}, "ground_state": {"method": "r²SCAN", "program": "dft", "energy_above_hull_meV_per_atom": 22, "magnetic_order": "antiferromagnetic"}, "notes_on_the_results": {"notes": ["The parameters are for atoms at rest. Velocities are for the γ ray of 73 keV. The splitting has the sign of eQVzz, for the ground level's tabulated quadrupole moment Q of +751 mb (Stone, IAEA, INDC(NDS)-0833, 2021). A site's number counts its element's sites in the structure's order.", "At Ir1 the calculation gives a contact hyperfine field of size 48.5 T.", "At Ir2 the calculation gives a contact hyperfine field of size 33.6 T.", "By Löwdin's projections in the DFT code, Ir1's d orbitals hold 7.99 electrons, and dxy + dx²−y² − (dxz + dyz)/2 − dz² is −0.08, with z along the axis of Vzz; Ir2's d orbitals hold 8.15 electrons, and dxy + dx²−y² − (dxz + dyz)/2 − dz² is −0.11, with z along the axis of Vzz. These counts move charge from anions to cations, so they compare only between sites with like neighbours, and to about 0.03 electron. A positive imbalance makes Vzz more positive, but uneven p orbitals, which aren't counted, often outweigh it.", "The isomer shift is against Ir metal, from the density at the nucleus by a straight line that is fitted to the measured shifts of 7 sites. So few sites make the known error itself unsure, and five of them are complex ions, which we calculated in salts of our own choice."]}, "run_times": {"this_property": ["r²SCAN single point with electric field gradients (12 atoms, 1,024 k-points, spin-polarised): 3.9 min on 4 vCPUs (Intel Xeon).", "r²SCAN single point with electric field gradients on a coarser k-mesh as a check (12 atoms, 576 k-points, spin-polarised): 43 s on 4 vCPUs (Intel Xeon).", "r²SCAN single point (12 atoms, 576 k-points, spin-polarised): 28 s on 16 vCPUs (AMD EPYC).", "Together these used 26 vCPU-minutes."]}}